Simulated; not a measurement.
{"series": "Core levels after a step on several surfaces: first Ta(NtBu)(NEt₂)₃ binds at X–H and loses NEt₂ as HNEt₂; and in this step H₂O replaces the grafted group's NEt₂ with OH, releasing HNEt₂", "what_changes": "the surface", "about": "These values are gathered from the members' own records, and the series may have further members that aren't given here. A pair of members is compared in the methods that have both. The methods disagree on it if two put it in opposite orders, each by more than any stated margin, and it's otherwise too close to tell if one is within that margin. Signs are counted likewise. A percentage is null where the mean size is within the margin. Agreement between methods doesn't show that they're right.", "quantities": [{"quantity": "Ta 4f7/2 binding energy from the clean face's vacuum level, in eV", "methods_and_checks": ["Plane-wave PAW DFT in VASP 6.6.1, as the difference of total energies with and without a core hole, corrected on a surface for the hole's periodic images. Each functional takes the same structure, which r²SCAN+rVV10 in our DFT code relaxed, mostly from a learned potential's proposal. Each element's binding energies are tied to one measured line, so the functionals' agreement on their size shows little, and it's their changes between members that test them. The runs have a frozen core, and on our test molecules r²SCAN's 2p shifts of Al, Si, P and S were on average 6 to 7% larger than all-electron PySCF's, by up to 0.6 eV, and some metals' were off by as large a share or more. A small shift whose initial- and final-state parts nearly cancel can be off by a larger one. A member with unlike atoms of an element gives the sort that its note names. Unless the quantity names an element, that atom can be of another element from one member to the next, as the one that binds comes first. Outside metals each face has its own zero, its vacuum level, so a change of binding energy between faces includes that of their potentials, and spectra wouldn't show it as it stands. Members can differ in their site and coverage, and their own records have the known errors."], "members": [{"member": "amorphous InGaZnO₄ with 6.9 OH per nm²", "note": "4f7/2 of Ta in C8H20N2OTa, bonded to 2 N and O, and to 3 O of the surface; its sort is unchecked against measurements", "r²SCAN": 28.96, "HSE06": 28.86, "PBEsol": 28.5}, {"member": "amorphous Ta₂O₅ with 4.7 OH per nm²", "note": "4f7/2 of Ta in C8H20N2OTa, bonded to 2 N and O, and to O of the surface; its sort is unchecked against measurements", "r²SCAN": 29.55, "HSE06": 29.46, "PBEsol": 29.09}, {"member": "hydroxylated hexagonal La₂O₃(0001), with 10.0 OH per nm²", "note": "4f7/2 of Ta in C8H20N2OTa, bonded to 2 N and O, and to 2 O of the surface; its own record has a doubt; its sort is unchecked against measurements. Its energy was slow to settle, as La₂O₃'s is without a hole too.", "r²SCAN": 28.09, "HSE06": 27.98, "PBEsol": 27.63}, {"member": "hydroxylated monoclinic HfO₂(-111), with 2.3 terminal OH and 2.3 bridging OH per nm²", "note": "4f7/2 of Ta in C8H20N2OTa, bonded to 2 N and O, and to 2 O of the surface; its sort is unchecked against measurements", "r²SCAN": 30.26, "HSE06": 30.23, "PBEsol": 29.79}], "agreement": {"margin": 0.1, "all methods": {"on_each_member's_sign": {"agree": 4, "disagree": 0}, "on_each_pair's_order": {"agree": 6, "disagree": 0}}, "HSE06 against r²SCAN": {"on_each_member's_sign": {"agree": 4, "disagree": 0}, "on_each_pair's_order": {"agree": 6, "disagree": 0}, "mean_difference": -0.0825, "mean_absolute_difference_as_percent_of_the_mean_size": 0.3, "mean_absolute_difference_in_changes_between_members_as_percent_of_their_mean_size": 3.5}, "PBEsol against r²SCAN": {"on_each_member's_sign": {"agree": 4, "disagree": 0}, "on_each_pair's_order": {"agree": 6, "disagree": 0}, "mean_difference": -0.463, "mean_absolute_difference_as_percent_of_the_mean_size": 1.6, "mean_absolute_difference_in_changes_between_members_as_percent_of_their_mean_size": 0.4}}}, {"quantity": "O 1s binding energy from the clean face's vacuum level, in eV", "methods_and_checks": ["Plane-wave PAW DFT in VASP 6.6.1, as the difference of total energies with and without a core hole, corrected on a surface for the hole's periodic images. Each functional takes the same structure, which r²SCAN+rVV10 in our DFT code relaxed, mostly from a learned potential's proposal. Each element's binding energies are tied to one measured line, so the functionals' agreement on their size shows little, and it's their changes between members that test them. The runs have a frozen core, and on our test molecules r²SCAN's 2p shifts of Al, Si, P and S were on average 6 to 7% larger than all-electron PySCF's, by up to 0.6 eV, and some metals' were off by as large a share or more. A small shift whose initial- and final-state parts nearly cancel can be off by a larger one. A member with unlike atoms of an element gives the sort that its note names. Unless the quantity names an element, that atom can be of another element from one member to the next, as the one that binds comes first. Outside metals each face has its own zero, its vacuum level, so a change of binding energy between faces includes that of their potentials, and spectra wouldn't show it as it stands. Members can differ in their site and coverage, and their own records have the known errors."], "members": [{"member": "amorphous InGaZnO₄ with 6.9 OH per nm²", "note": "1s of O in C8H20N2OTa, bonded to H and Ta, and to Ga of the surface; its sort is unchecked against measurements", "r²SCAN": 536.89, "HSE06": 536.88, "PBEsol": 536.85}, {"member": "amorphous Ta₂O₅ with 4.7 OH per nm²", "note": "1s of O in C8H20N2OTa, bonded to H and Ta; its sort is unchecked against measurements", "r²SCAN": 536.95, "HSE06": 536.96, "PBEsol": 536.95}, {"member": "hydroxylated hexagonal La₂O₃(0001), with 10.0 OH per nm²", "note": "1s of O in C8H20N2OTa, bonded to H and Ta; its own record has a doubt; its sort is unchecked against measurements. Its energy was slow to settle, as La₂O₃'s is without a hole too.", "r²SCAN": 535.36, "HSE06": 535.34, "PBEsol": 535.35}, {"member": "hydroxylated monoclinic HfO₂(-111), with 2.3 terminal OH and 2.3 bridging OH per nm²", "note": "1s of O in C8H20N2OTa, bonded to H and Ta, and to Hf of the surface; its sort is unchecked against measurements", "r²SCAN": 537.18, "HSE06": 537.2, "PBEsol": 537.16}], "agreement": {"margin": 0.1, "all methods": {"on_each_member's_sign": {"agree": 4, "disagree": 0}, "on_each_pair's_order": {"agree": 5, "disagree": 0, "too_close_to_tell": 1}}, "HSE06 against r²SCAN": {"on_each_member's_sign": {"agree": 4, "disagree": 0}, "on_each_pair's_order": {"agree": 5, "disagree": 0, "too_close_to_tell": 1}, "mean_difference": 0.0, "mean_absolute_difference_as_percent_of_the_mean_size": 0.0, "mean_absolute_difference_in_changes_between_members_as_percent_of_their_mean_size": 2.5}, "PBEsol against r²SCAN": {"on_each_member's_sign": {"agree": 4, "disagree": 0}, "on_each_pair's_order": {"agree": 5, "disagree": 0, "too_close_to_tell": 1}, "mean_difference": -0.0175, "mean_absolute_difference_as_percent_of_the_mean_size": 0.0, "mean_absolute_difference_in_changes_between_members_as_percent_of_their_mean_size": 2.4}}}, {"quantity": "N 1s binding energy from the clean face's vacuum level, in eV", "methods_and_checks": ["Plane-wave PAW DFT in VASP 6.6.1, as the difference of total energies with and without a core hole, corrected on a surface for the hole's periodic images. Each functional takes the same structure, which r²SCAN+rVV10 in our DFT code relaxed, mostly from a learned potential's proposal. Each element's binding energies are tied to one measured line, so the functionals' agreement on their size shows little, and it's their changes between members that test them. The runs have a frozen core, and on our test molecules r²SCAN's 2p shifts of Al, Si, P and S were on average 6 to 7% larger than all-electron PySCF's, by up to 0.6 eV, and some metals' were off by as large a share or more. A small shift whose initial- and final-state parts nearly cancel can be off by a larger one. A member with unlike atoms of an element gives the sort that its note names. Unless the quantity names an element, that atom can be of another element from one member to the next, as the one that binds comes first. Outside metals each face has its own zero, its vacuum level, so a change of binding energy between faces includes that of their potentials, and spectra wouldn't show it as it stands. Members can differ in their site and coverage, and their own records have the known errors."], "members": [{"member": "amorphous InGaZnO₄ with 6.9 OH per nm²", "note": "1s of N in C8H20N2OTa, bonded to C and Ta; its sort is unchecked against measurements", "r²SCAN": 400.83, "HSE06": 400.91, "PBEsol": 401.02}, {"member": "amorphous Ta₂O₅ with 4.7 OH per nm²", "note": "1s of N in C8H20N2OTa, bonded to C and Ta; its sort is unchecked against measurements", "r²SCAN": 401.63, "HSE06": 401.72, "PBEsol": 401.79}, {"member": "hydroxylated hexagonal La₂O₃(0001), with 10.0 OH per nm²", "note": "1s of N in C8H20N2OTa, bonded to C and Ta; its own record has a doubt; its sort is unchecked against measurements. Its energy was slow to settle, as La₂O₃'s is without a hole too.", "r²SCAN": 399.86, "HSE06": 399.92, "PBEsol": 400.07}, {"member": "hydroxylated monoclinic HfO₂(-111), with 2.3 terminal OH and 2.3 bridging OH per nm²", "note": "1s of N in C8H20N2OTa, bonded to C and Ta, and to Hf of the surface; its sort is unchecked against measurements", "r²SCAN": 401.49, "HSE06": 401.59, "PBEsol": 401.69}], "agreement": {"margin": 0.1, "all methods": {"on_each_member's_sign": {"agree": 4, "disagree": 0}, "on_each_pair's_order": {"agree": 5, "disagree": 0, "too_close_to_tell": 1}}, "HSE06 against r²SCAN": {"on_each_member's_sign": {"agree": 4, "disagree": 0}, "on_each_pair's_order": {"agree": 6, "disagree": 0}, "mean_difference": 0.0825, "mean_absolute_difference_as_percent_of_the_mean_size": 0.0, "mean_absolute_difference_in_changes_between_members_as_percent_of_their_mean_size": 2.2}, "PBEsol against r²SCAN": {"on_each_member's_sign": {"agree": 4, "disagree": 0}, "on_each_pair's_order": {"agree": 5, "disagree": 0, "too_close_to_tell": 1}, "mean_difference": 0.19, "mean_absolute_difference_as_percent_of_the_mean_size": 0.0, "mean_absolute_difference_in_changes_between_members_as_percent_of_their_mean_size": 2.7}}}, {"quantity": "C 1s binding energy from the clean face's vacuum level, in eV", "methods_and_checks": ["Plane-wave PAW DFT in VASP 6.6.1, as the difference of total energies with and without a core hole, corrected on a surface for the hole's periodic images. Each functional takes the same structure, which r²SCAN+rVV10 in our DFT code relaxed, mostly from a learned potential's proposal. Each element's binding energies are tied to one measured line, so the functionals' agreement on their size shows little, and it's their changes between members that test them. The runs have a frozen core, and on our test molecules r²SCAN's 2p shifts of Al, Si, P and S were on average 6 to 7% larger than all-electron PySCF's, by up to 0.6 eV, and some metals' were off by as large a share or more. A small shift whose initial- and final-state parts nearly cancel can be off by a larger one. A member with unlike atoms of an element gives the sort that its note names. Unless the quantity names an element, that atom can be of another element from one member to the next, as the one that binds comes first. Outside metals each face has its own zero, its vacuum level, so a change of binding energy between faces includes that of their potentials, and spectra wouldn't show it as it stands. Members can differ in their site and coverage, and their own records have the known errors."], "members": [{"member": "amorphous InGaZnO₄ with 6.9 OH per nm²", "note": "1s of C in C8H20N2OTa, bonded to N and 3 C; its sort is unchecked against measurements", "r²SCAN": 290.03, "HSE06": 290.12, "PBEsol": 290.11}, {"member": "amorphous Ta₂O₅ with 4.7 OH per nm²", "note": "1s of C in C8H20N2OTa, bonded to N and 3 C; its sort is unchecked against measurements", "r²SCAN": 290.37, "HSE06": 290.46, "PBEsol": 290.44}, {"member": "hydroxylated hexagonal La₂O₃(0001), with 10.0 OH per nm²", "note": "1s of C in C8H20N2OTa, bonded to 2 H, N and C; its own record has a doubt; its sort is unchecked against measurements. Its energy was slow to settle, as La₂O₃'s is without a hole too.", "r²SCAN": 289.4, "HSE06": 289.43, "PBEsol": 289.39}, {"member": "hydroxylated monoclinic HfO₂(-111), with 2.3 terminal OH and 2.3 bridging OH per nm²", "note": "1s of C in C8H20N2OTa, bonded to N and 3 C; its sort is unchecked against measurements", "r²SCAN": 290.64, "HSE06": 290.74, "PBEsol": 290.71}], "agreement": {"margin": 0.1, "all methods": {"on_each_member's_sign": {"agree": 4, "disagree": 0}, "on_each_pair's_order": {"agree": 6, "disagree": 0}}, "HSE06 against r²SCAN": {"on_each_member's_sign": {"agree": 4, "disagree": 0}, "on_each_pair's_order": {"agree": 6, "disagree": 0}, "mean_difference": 0.0775, "mean_absolute_difference_as_percent_of_the_mean_size": 0.0, "mean_absolute_difference_in_changes_between_members_as_percent_of_their_mean_size": 5.2}, "PBEsol against r²SCAN": {"on_each_member's_sign": {"agree": 4, "disagree": 0}, "on_each_pair's_order": {"agree": 6, "disagree": 0}, "mean_difference": 0.0525, "mean_absolute_difference_as_percent_of_the_mean_size": 0.0, "mean_absolute_difference_in_changes_between_members_as_percent_of_their_mean_size": 6.7}}}, {"quantity": "shift from the substrate's own line, of a surface atom that the species has changed, in eV", "methods_and_checks": ["Plane-wave PAW DFT in VASP 6.6.1, as the difference of total energies with and without a core hole, corrected on a surface for the hole's periodic images. Each functional takes the same structure, which r²SCAN+rVV10 in our DFT code relaxed, mostly from a learned potential's proposal. Each element's binding energies are tied to one measured line, so the functionals' agreement on their size shows little, and it's their changes between members that test them. The runs have a frozen core, and on our test molecules r²SCAN's 2p shifts of Al, Si, P and S were on average 6 to 7% larger than all-electron PySCF's, by up to 0.6 eV, and some metals' were off by as large a share or more. A small shift whose initial- and final-state parts nearly cancel can be off by a larger one. A member with unlike atoms of an element gives the sort that its note names. Unless the quantity names an element, that atom can be of another element from one member to the next, as the one that binds comes first. Outside metals each face has its own zero, its vacuum level, so a change of binding energy between faces includes that of their potentials, and spectra wouldn't show it as it stands. Members can differ in their site and coverage, and their own records have the known errors."], "members": [{"member": "amorphous InGaZnO₄ with 6.9 OH per nm²", "note": "1s of surface O bonded to Ga and In, and to Ta of the species; its sort is unchecked against measurements", "r²SCAN": 0.56, "HSE06": 0.59, "PBEsol": 0.56}, {"member": "amorphous Ta₂O₅ with 4.7 OH per nm²", "note": "1s of surface O bonded to Ta, and to Ta of the species; its sort is unchecked against measurements", "r²SCAN": 0.78, "HSE06": 0.75, "PBEsol": 0.7}, {"member": "hydroxylated hexagonal La₂O₃(0001), with 10.0 OH per nm²", "note": "1s of surface O bonded to 2 La, and to Ta of the species; its own record has a doubt; its sort is unchecked against measurements. Its energy was slow to settle, as La₂O₃'s is without a hole too.", "r²SCAN": 0.94, "HSE06": 0.96, "PBEsol": 0.83}, {"member": "hydroxylated monoclinic HfO₂(-111), with 2.3 terminal OH and 2.3 bridging OH per nm²", "note": "4f7/2 of surface Hf bonded to 6 O, and to O of the species; its sort is unchecked against measurements", "r²SCAN": 0.09, "HSE06": 0.11, "PBEsol": 0.07}], "agreement": {"margin": 0.1, "all methods": {"on_each_member's_sign": {"agree": 3, "disagree": 0, "too_close_to_tell": 1}, "on_each_pair's_order": {"agree": 6, "disagree": 0}}, "HSE06 against r²SCAN": {"on_each_member's_sign": {"agree": 3, "disagree": 0, "too_close_to_tell": 1}, "on_each_pair's_order": {"agree": 6, "disagree": 0}, "mean_difference": 0.01, "mean_absolute_difference_as_percent_of_the_mean_size": 4.2, "mean_absolute_difference_in_changes_between_members_as_percent_of_their_mean_size": 6.5}, "PBEsol against r²SCAN": {"on_each_member's_sign": {"agree": 3, "disagree": 0, "too_close_to_tell": 1}, "on_each_pair's_order": {"agree": 6, "disagree": 0}, "mean_difference": -0.0525, "mean_absolute_difference_as_percent_of_the_mean_size": 8.9, "mean_absolute_difference_in_changes_between_members_as_percent_of_their_mean_size": 14.1}}}]}